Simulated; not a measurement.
{"material": "amorphous Nd₀.₉Si₀.₁O₁.₅₅ on GaN", "family": "amorphous insulators on GaN and silicon carbide", "design": {"channel": "GaN", "host": "Nd", "guest": "Si", "share": 0.1, "nitrogen": 0}, "what": "one periodic stack of amorphous Nd₀.₉Si₀.₁O₁.₅₅ and GaN(0001), with two interfaces", "formula": "Ga120Nd36H18N120O71Si4", "method": "Quenched from the melt with the learned potential PET-MAD, and partly relaxed in r²SCAN (our DFT code) with the channel's inner planes held. The barriers use this stack's line-up, HSE06 edges for the channel, and dielectric-dependent PBE0 edges for the vibrating glass. The channel is two mirrored halves, whose backs are capped with hydrogen and face each other across a gap.", "check_against_measurements": {"summary": "Barriers for holes were compared with 18 photoemission values from three groups, mostly of simple oxides on GaN. A change of insulator within one group's values was 0.63 eV off, against 1.03 eV for predicting no change, but among the metal oxides alone it was hardly better than predicting no change. Barriers for electrons failed the same check (1.6 eV off, no better than no change), and oxynitrides, the interface's own dipole and the other properties are unchecked.", "properties": {"barrier for holes": {"bar": "missed, with an error in a change of 0.63 eV, where 0.5 was allowed and predicting no change gives 1.03", "least_change_taken_as_resolved": "0.65 eV"}}, "failed": {"barrier for electrons": "an error in a change of 1.63 eV, against a bar of 0.50 and 1.60 for predicting no change"}}, "known_limit": "Against 12 measured cases on GaN and SiC, ten of this method's conduction edges were within about 0.8 eV, as often high as low. MgO's was about 3 eV too low, and that of an oxide of Al and Ti 1.5 eV too high. So a change in the barrier for electrons between insulators was no better than predicting none. Where our DFT code holds a lanthanide's 4f shell in the core, it uses pslibrary's PAW files with an added f projector. That projector was set by agreement with VASP, so a repeat in VASP isn't wholly independent.", "caveats": ["The learned potential treated Nd as La. DFT has Nd with its 4f shell in the core, so the edges leave out any 4f levels.", "By our own rule, a cell is partly crystallised if its cations' strongest Bragg peak is over half a perfect crystal's. Glassy ones have 0.15 to 0.4 of it, and some lie between.", "The hybrid's gaps of these glasses can miss those of real films by about 2 eV either way. Silica's is 9.9 eV against a measured 8.9 (Afanas'ev and Stesmans, 2000), and MgO's barriers on GaN are 2.3 eV for holes and 0.1 for electrons, against a measured 1.2 and 2.8 (Supardan and colleagues, 2019)."], "quench_ps": 13.8, "partly_crystallised": false, "strongest_bragg_peak_of_the_cations": 0.223, "barriers_ev": {"electrons": 2.311, "holes": -0.174}, "r2scan_gap_at_one_k_point_ev": 1.595, "largest_force_left_ev_angstrom": 0.205, "structure_from_learned_potential": {"lattice_angstrom": [[9.567, 5.524, 0.0], [-9.567, 5.524, 0.0], [0.0, 0.0, 48.301]], "sites_fractional": [["Ga", 0.9995, 0.4991, 0.5809], ["Ga", 0.1629, 0.8305, 0.5814], ["Ga", 0.0034, 0.0017, 0.5814], ["Ga", 0.1773, 0.3354, 0.5828], ["Ga", 0.3307, 0.6669, 0.5825], ["Ga", 0.3317, 0.1672, 0.571], ["Ga", 0.4979, 0.5042, 0.5693], ["Ga", 0.6545, 0.8334, 0.5828], ["Ga", 0.4982, 0.0079, 0.5834], ["Ga", 0.6695, 0.347, 0.5815], ["Ga", 0.8303, 0.6762, 0.5827], ["Ga", 0.8357, 0.1678, 0.5853], ["N", 0.1661, 0.6665, 0.5679], ["N", 0.331, 0.9997, 0.5673], ["N", 0.1656, 0.1689, 0.5665], ["N", 0.3307, 0.5035, 0.566], ["N", 0.4933, 0.8383, 0.5686], ["N", 0.4989, 0.3355, 0.5658], ["N", 0.6646, 0.6726, 0.5672], ["N", 0.8303, 0.9979, 0.5701], ["N", 0.6692, 0.1747, 0.5701], ["N", 0.8361, 0.51, 0.5682], ["N", 0.9993, 0.8353, 0.5676], ["N", 0.0042, 0.3309, 0.5696], ["Ga", 0.1664, 0.6663, 0.5274], ["Ga", 0.3332, 0.9963, 0.5262], ["Ga", 0.1633, 0.1668, 0.5258], ["Ga", 0.3289, 0.5005, 0.5255], ["Ga", 0.499, 0.8337, 0.5279], ["Ga", 0.5022, 0.333, 0.5243], ["Ga", 0.671, 0.6717, 0.526], ["Ga", 0.8327, 0.0003, 0.5284], ["Ga", 0.6677, 0.1672, 0.5285], ["Ga", 0.8347, 0.5022, 0.5276], ["Ga", 0.0003, 0.8336, 0.5274], ["Ga", 0.9995, 0.3322, 0.5283], ["N", 0.0, 0.5, 0.5139], ["N", 0.1667, 0.8333, 0.5139], ["N", 0.0, 0.0, 0.5139], ["N", 0.1667, 0.3333, 0.5139], ["N", 0.3333, 0.6667, 0.5139], ["N", 0.3333, 0.1667, 0.5139], ["N", 0.5, 0.5, 0.5139], ["N", 0.6667, 0.8333, 0.5139], ["N", 0.5, 0.0, 0.5139], ["N", 0.6667, 0.3333, 0.5139], ["N", 0.8333, 0.6667, 0.5139], ["N", 0.8333, 0.1667, 0.5139], ["Ga", 0.0, 0.5, 0.4733], ["Ga", 0.1667, 0.8333, 0.4733], ["Ga", 0.0, 0.0, 0.4733], ["Ga", 0.1667, 0.3333, 0.4733], ["Ga", 0.3333, 0.6667, 0.4733], ["Ga", 0.3333, 0.1667, 0.4733], ["Ga", 0.5, 0.5, 0.4733], ["Ga", 0.6667, 0.8333, 0.4733], ["Ga", 0.5, 0.0, 0.4733], ["Ga", 0.6667, 0.3333, 0.4733], ["Ga", 0.8333, 0.6667, 0.4733], ["Ga", 0.8333, 0.1667, 0.4733], ["N", 0.1667, 0.6667, 0.4601], ["N", 0.3333, 1.0, 0.4601], ["N", 0.1667, 0.1667, 0.4601], ["N", 0.3333, 0.5, 0.4601], ["N", 0.5, 0.8333, 0.4601], ["N", 0.5, 0.3333, 0.4601], ["N", 0.6667, 0.6667, 0.4601], ["N", 0.8333, 1.0, 0.4601], ["N", 0.6667, 0.1667, 0.4601], ["N", 0.8333, 0.5, 0.4601], ["N", 0.0, 0.8333, 0.4601], ["N", 1.0, 0.3333, 0.4601], ["Ga", 0.1667, 0.6667, 0.4196], ["Ga", 0.3333, 1.0, 0.4196], ["Ga", 0.1667, 0.1667, 0.4196], ["Ga", 0.3333, 0.5, 0.4196], ["Ga", 0.5, 0.8333, 0.4196], ["Ga", 0.5, 0.3333, 0.4196], ["Ga", 0.6667, 0.6667, 0.4196], ["Ga", 0.8333, 1.0, 0.4196], ["Ga", 0.6667, 0.1667, 0.4196], ["Ga", 0.8333, 0.5, 0.4196], ["Ga", 0.0, 0.8333, 0.4196], ["Ga", 1.0, 0.3333, 0.4196], ["N", 0.0, 0.5, 0.4063], ["N", 0.1667, 0.8333, 0.4063], ["N", 0.0, 0.0, 0.4063], ["N", 0.1667, 0.3333, 0.4063], ["N", 0.3333, 0.6667, 0.4063], ["N", 0.3333, 0.1667, 0.4063], ["N", 0.5, 0.5, 0.4063], ["N", 0.6667, 0.8333, 0.4063], ["N", 0.5, 0.0, 0.4063], ["N", 0.6667, 0.3333, 0.4063], ["N", 0.8333, 0.6667, 0.4063], ["N", 0.8333, 0.1667, 0.4063], ["Ga", 0.0, 0.5, 0.3658], ["Ga", 0.1667, 0.8333, 0.3658], ["Ga", 0.0, 0.0, 0.3658], ["Ga", 0.1667, 0.3333, 0.3658], ["Ga", 0.3333, 0.6667, 0.3658], ["Ga", 0.3333, 0.1667, 0.3658], ["Ga", 0.5, 0.5, 0.3658], ["Ga", 0.6667, 0.8333, 0.3658], ["Ga", 0.5, 0.0, 0.3658], ["Ga", 0.6667, 0.3333, 0.3658], ["Ga", 0.8333, 0.6667, 0.3658], ["Ga", 0.8333, 0.1667, 0.3658], ["N", 0.1667, 0.6667, 0.3526], ["N", 0.3333, 1.0, 0.3526], ["N", 0.1667, 0.1667, 0.3526], ["N", 0.3333, 0.5, 0.3526], ["N", 0.5, 0.8333, 0.3526], ["N", 0.5, 0.3333, 0.3526], ["N", 0.6667, 0.6667, 0.3526], ["N", 0.8333, 1.0, 0.3526], ["N", 0.6667, 0.1667, 0.3526], ["N", 0.8333, 0.5, 0.3526], ["N", 0.0, 0.8333, 0.3526], ["N", 1.0, 0.3333, 0.3526], ["H", 0.3333, 1.0, 0.3314], ["H", 0.1667, 0.1667, 0.3314], ["H", 0.3333, 0.5, 0.3314], ["H", 0.5, 0.8333, 0.3314], ["H", 0.6667, 0.6667, 0.3314], ["H", 0.6667, 0.1667, 0.3314], ["H", 0.8333, 0.5, 0.3314], ["H", 0.0, 0.8333, 0.3314], ["H", 1.0, 0.3333, 0.3314], ["Ga", 0.002, 0.4923, 0.0005], ["Ga", 0.1662, 0.8394, 0.9971], ["Ga", 0.0021, 0.9955, 0.0094], ["Ga", 0.1691, 0.3214, 0.9991], ["Ga", 0.3332, 0.6581, 0.0009], ["Ga", 0.3402, 0.1634, 0.0023], ["Ga", 0.5023, 0.4951, 0.0008], ["Ga", 0.6769, 0.8318, 0.9981], ["Ga", 0.496, 0.9845, 0.9995], ["Ga", 0.6722, 0.3294, 0.0024], ["Ga", 0.8313, 0.6584, 0.998], ["Ga", 0.8429, 0.1666, 0.0006], ["N", 0.1667, 0.668, 0.011], ["N", 0.3359, 0.9935, 0.0131], ["N", 0.1724, 0.1593, 0.0152], ["N", 0.3332, 0.4912, 0.0129], ["N", 0.5052, 0.825, 0.0127], ["N", 0.5047, 0.3315, 0.0149], ["N", 0.6682, 0.6627, 0.0125], ["N", 0.8364, 0.9997, 0.0144], ["N", 0.6672, 0.1557, 0.0116], ["N", 0.8384, 0.4973, 0.0135], ["N", 0.9969, 0.825, 0.0135], ["N", 0.0074, 0.3305, 0.0139], ["Ga", 0.1666, 0.6673, 0.0529], ["Ga", 0.3334, 0.9985, 0.0538], ["Ga", 0.1692, 0.1683, 0.0555], ["Ga", 0.3335, 0.4988, 0.0537], ["Ga", 0.5011, 0.8323, 0.0535], ["Ga", 0.5008, 0.3339, 0.0547], ["Ga", 0.6671, 0.6664, 0.0533], ["Ga", 0.8313, 0.9998, 0.0551], ["Ga", 0.6662, 0.1646, 0.0535], ["Ga", 0.8343, 0.5004, 0.0539], ["Ga", 0.9997, 0.8294, 0.0546], ["Ga", 0.0013, 0.3334, 0.0541], ["N", 0.0, 0.5, 0.067], ["N", 0.1667, 0.8333, 0.067], ["N", 0.0, 0.0, 0.067], ["N", 0.1667, 0.3333, 0.067], ["N", 0.3333, 0.6667, 0.067], ["N", 0.3333, 0.1667, 0.067], ["N", 0.5, 0.5, 0.067], ["N", 0.6667, 0.8333, 0.067], ["N", 0.5, 0.0, 0.067], ["N", 0.6667, 0.3333, 0.067], ["N", 0.8333, 0.6667, 0.067], ["N", 0.8333, 0.1667, 0.067], ["Ga", 0.0, 0.5, 0.1075], ["Ga", 0.1667, 0.8333, 0.1075], ["Ga", 0.0, 0.0, 0.1075], ["Ga", 0.1667, 0.3333, 0.1075], ["Ga", 0.3333, 0.6667, 0.1075], ["Ga", 0.3333, 0.1667, 0.1075], ["Ga", 0.5, 0.5, 0.1075], ["Ga", 0.6667, 0.8333, 0.1075], ["Ga", 0.5, 0.0, 0.1075], ["Ga", 0.6667, 0.3333, 0.1075], ["Ga", 0.8333, 0.6667, 0.1075], ["Ga", 0.8333, 0.1667, 0.1075], ["N", 0.1667, 0.6667, 0.1208], ["N", 0.3333, 1.0, 0.1208], ["N", 0.1667, 0.1667, 0.1208], ["N", 0.3333, 0.5, 0.1208], ["N", 0.5, 0.8333, 0.1208], ["N", 0.5, 0.3333, 0.1208], ["N", 0.6667, 0.6667, 0.1208], ["N", 0.8333, 1.0, 0.1208], ["N", 0.6667, 0.1667, 0.1208], ["N", 0.8333, 0.5, 0.1208], ["N", 0.0, 0.8333, 0.1208], ["N", 1.0, 0.3333, 0.1208], ["Ga", 0.1667, 0.6667, 0.1613], ["Ga", 0.3333, 1.0, 0.1613], ["Ga", 0.1667, 0.1667, 0.1613], ["Ga", 0.3333, 0.5, 0.1613], ["Ga", 0.5, 0.8333, 0.1613], ["Ga", 0.5, 0.3333, 0.1613], ["Ga", 0.6667, 0.6667, 0.1613], ["Ga", 0.8333, 1.0, 0.1613], ["Ga", 0.6667, 0.1667, 0.1613], ["Ga", 0.8333, 0.5, 0.1613], ["Ga", 0.0, 0.8333, 0.1613], ["Ga", 1.0, 0.3333, 0.1613], ["N", 0.0, 0.5, 0.1746], ["N", 0.1667, 0.8333, 0.1746], ["N", 0.0, 0.0, 0.1746], ["N", 0.1667, 0.3333, 0.1746], ["N", 0.3333, 0.6667, 0.1746], ["N", 0.3333, 0.1667, 0.1746], ["N", 0.5, 0.5, 0.1746], ["N", 0.6667, 0.8333, 0.1746], ["N", 0.5, 0.0, 0.1746], ["N", 0.6667, 0.3333, 0.1746], ["N", 0.8333, 0.6667, 0.1746], ["N", 0.8333, 0.1667, 0.1746], ["Ga", 0.0, 0.5, 0.2151], ["Ga", 0.1667, 0.8333, 0.2151], ["Ga", 0.0, 0.0, 0.2151], ["Ga", 0.1667, 0.3333, 0.2151], ["Ga", 0.3333, 0.6667, 0.2151], ["Ga", 0.3333, 0.1667, 0.2151], ["Ga", 0.5, 0.5, 0.2151], ["Ga", 0.6667, 0.8333, 0.2151], ["Ga", 0.5, 0.0, 0.2151], ["Ga", 0.6667, 0.3333, 0.2151], ["Ga", 0.8333, 0.6667, 0.2151], ["Ga", 0.8333, 0.1667, 0.2151], ["N", 0.1667, 0.6667, 0.2283], ["N", 0.3333, 1.0, 0.2283], ["N", 0.1667, 0.1667, 0.2283], ["N", 0.3333, 0.5, 0.2283], ["N", 0.5, 0.8333, 0.2283], ["N", 0.5, 0.3333, 0.2283], ["N", 0.6667, 0.6667, 0.2283], ["N", 0.8333, 1.0, 0.2283], ["N", 0.6667, 0.1667, 0.2283], ["N", 0.8333, 0.5, 0.2283], ["N", 0.0, 0.8333, 0.2283], ["N", 1.0, 0.3333, 0.2283], ["H", 0.3333, 1.0, 0.2495], ["H", 0.1667, 0.1667, 0.2495], ["H", 0.3333, 0.5, 0.2495], ["H", 0.5, 0.8333, 0.2495], ["H", 0.6667, 0.6667, 0.2495], ["H", 0.6667, 0.1667, 0.2495], ["H", 0.8333, 0.5, 0.2495], ["H", 0.0, 0.8333, 0.2495], ["H", 1.0, 0.3333, 0.2495], ["O", 0.8158, 0.7138, 0.6197], ["O", 0.8346, 0.6574, 0.9604], ["Nd", 0.5406, 0.7256, 0.7944], ["Nd", 0.8753, 0.7218, 0.7825], ["Nd", 0.6846, 0.2372, 0.6459], ["O", 0.9805, 0.9123, 0.8505], ["Nd", 0.389, 0.2823, 0.7023], ["O", 0.0699, 0.3455, 0.9213], ["Nd", 0.467, 0.0342, 0.8096], ["Nd", 0.2192, 0.0875, 0.8539], ["Nd", 0.6692, 0.3092, 0.885], ["Nd", 0.9546, 0.6467, 0.6448], ["O", 0.6345, 0.9782, 0.8111], ["O", 0.6518, 0.6337, 0.7592], ["O", 0.5806, 0.2973, 0.7278], ["O", 0.3752, 0.6252, 0.7558], ["O", 0.267, 0.8793, 0.848], ["Nd", 0.557, 0.4002, 0.7726], ["O", 0.4273, 0.2529, 0.6555], ["O", 0.7706, 0.5535, 0.8224], ["O", 0.7322, 0.8646, 0.962], ["O", 0.2787, 0.7748, 0.9215], ["O", 0.4467, 0.5102, 0.6793], ["O", 0.0232, 0.0968, 0.7534], ["Nd", 0.4378, 0.8386, 0.6498], ["O", 0.5907, 0.0605, 0.6764], ["O", 0.1622, 0.8347, 0.6191], ["O", 0.6661, 0.3343, 0.9644], ["O", 0.6184, 0.823, 0.6208], ["O", 0.769, 0.8632, 0.688], ["O", 0.5011, 0.3054, 0.9208], ["O", 0.1694, 0.2659, 0.964], ["O", 0.1986, 0.1182, 0.9092], ["O", 0.2657, 0.1192, 0.8055], ["Nd", 0.9006, 0.681, 0.862], ["O", 0.0675, 0.6823, 0.8126], ["O", 0.1278, 0.1989, 0.6955], ["Nd", 0.6866, 0.0287, 0.9301], ["O", 0.6294, 0.9054, 0.7468], ["O", 0.8339, 0.4453, 0.6733], ["O", 0.5102, 0.4657, 0.9616], ["O", 0.9412, 0.7919, 0.9116], ["O", 0.8155, 0.2803, 0.9207], ["O", 0.8295, 0.1531, 0.6236], ["Nd", 0.1884, 0.301, 0.8025], ["O", 0.2481, 0.351, 0.6186], ["Nd", 0.4161, 0.7491, 0.8763], ["Nd", 0.2238, 0.0468, 0.7593], ["O", 0.8339, 0.3115, 0.8535], ["O", 0.3202, 0.2982, 0.7503], ["Nd", 0.8321, 0.4199, 0.7221], ["O", 0.5338, 0.0554, 0.9005], ["O", 0.2158, 0.2999, 0.85], ["O", 0.041, 0.028, 0.6189], ["O", 0.469, 0.2482, 0.8586], ["O", 0.1917, 0.6132, 0.8527], ["O", 0.9874, 0.456, 0.962], ["Nd", 0.9989, 0.9994, 0.9341], ["O", 0.0605, 0.8655, 0.6739], ["O", 0.0853, 0.4229, 0.7813], ["Nd", 0.1993, 0.6562, 0.7675], ["O", 0.3277, 0.6387, 0.9628], ["Nd", 0.2244, 0.0361, 0.6427], ["Nd", 0.8268, 0.936, 0.6419], ["O", 0.0885, 0.5446, 0.7246], ["Nd", 0.1466, 0.4603, 0.6459], ["Nd", 0.343, 0.0291, 0.9249], ["Nd", 0.4906, 0.4647, 0.6367], ["Nd", 0.4856, 0.4736, 0.8534], ["Nd", 0.8112, 0.9726, 0.8417], ["O", 0.514, 0.7766, 0.9234], ["O", 0.3369, 0.7545, 0.8105], ["Nd", 0.1815, 0.7774, 0.7044], ["O", 0.3552, 0.5276, 0.8896], ["O", 0.5741, 0.7323, 0.8492], ["Nd", 0.9788, 0.9636, 0.7095], ["O", 0.1813, 0.6666, 0.6642], ["O", 0.7915, 0.8608, 0.799], ["Si", 0.3914, 0.7719, 0.9427], ["O", 0.4608, 0.9252, 0.9604], ["O", 0.6518, 0.3932, 0.6171], ["O", 0.9672, 0.5493, 0.8911], ["O", 0.8821, 0.1798, 0.9622], ["Nd", 0.5355, 0.0413, 0.723], ["O", 0.632, 0.2459, 0.7924], ["O", 0.8171, 0.9595, 0.9064], ["Nd", 0.5453, 0.7096, 0.72], ["Nd", 0.6985, 0.6911, 0.9258], ["Si", 0.2087, 0.7328, 0.8307], ["Nd", 0.0212, 0.6587, 0.9334], ["Nd", 0.1084, 0.3299, 0.733], ["O", 0.04, 0.8232, 0.7422], ["Nd", 0.8142, 0.0696, 0.7732], ["O", 0.4414, 0.4783, 0.8067], ["O", 0.8296, 0.505, 0.7664], ["O", 0.3671, 0.949, 0.7656], ["Si", 0.9432, 0.3203, 0.942], ["O", 0.6849, 0.5526, 0.8861], ["O", 0.8608, 0.2349, 0.7345], ["Nd", 0.0486, 0.4011, 0.8738], ["O", 0.9946, 0.4867, 0.619], ["O", 0.3074, 0.0376, 0.7117], ["O", 0.4093, 0.8136, 0.7025], ["O", 0.4758, 0.0245, 0.621], ["Nd", 0.8545, 0.3962, 0.8069], ["O", 0.9485, 0.1645, 0.8146], ["O", 0.153, 0.8844, 0.9605], ["Nd", 0.293, 0.3638, 0.9254], ["O", 0.389, 0.1847, 0.9651], ["O", 0.3253, 0.635, 0.6201], ["Si", 0.5273, 0.3286, 0.9534]]}, "structure_after_r2scan": {"lattice_angstrom": [[9.567, 5.524, 0.0], [-9.567, 5.524, 0.0], [0.0, 0.0, 48.301]], "sites_fractional": [["Ga", 0.9984, 0.5025, 0.5815], ["Ga", 0.1639, 0.8374, 0.5843], ["Ga", 0.9974, 0.0002, 0.5839], ["Ga", 0.1754, 0.3369, 0.5834], ["Ga", 0.331, 0.6708, 0.5825], ["Ga", 0.3299, 0.166, 0.5737], ["Ga", 0.4978, 0.5054, 0.5712], ["Ga", 0.6548, 0.8357, 0.5836], ["Ga", 0.5011, 0.0096, 0.583], ["Ga", 0.6654, 0.3457, 0.5821], ["Ga", 0.8297, 0.6754, 0.5836], ["Ga", 0.8345, 0.1707, 0.5851], ["N", 0.1652, 0.6717, 0.5687], ["N", 0.3315, 0.0007, 0.5675], ["N", 0.1631, 0.1674, 0.5679], ["N", 0.3306, 0.5051, 0.5665], ["N", 0.4944, 0.8391, 0.5681], ["N", 0.4955, 0.3353, 0.5659], ["N", 0.6642, 0.6738, 0.5676], ["N", 0.8291, 0.0003, 0.57], ["N", 0.6702, 0.1776, 0.5693], ["N", 0.8331, 0.5088, 0.5683], ["N", 0.9991, 0.8376, 0.5686], ["N", 0.0046, 0.3345, 0.5697], ["Ga", 0.1663, 0.6678, 0.5283], ["Ga", 0.3329, 0.9968, 0.527], ["Ga", 0.1633, 0.1663, 0.527], ["Ga", 0.3295, 0.5008, 0.5262], ["Ga", 0.4992, 0.834, 0.5281], ["Ga", 0.5012, 0.3326, 0.5251], ["Ga", 0.6706, 0.6715, 0.5267], ["Ga", 0.8327, 0.0005, 0.529], ["Ga", 0.668, 0.1679, 0.5286], ["Ga", 0.8341, 0.5021, 0.528], ["Ga", 0.0007, 0.8343, 0.5285], ["Ga", 0.9996, 0.3327, 0.5287], ["N", 0.0, 0.5, 0.5139], ["N", 0.1667, 0.8333, 0.5139], ["N", 0.0, 0.0, 0.5139], ["N", 0.1667, 0.3333, 0.5139], ["N", 0.3333, 0.6667, 0.5139], ["N", 0.3333, 0.1667, 0.5139], ["N", 0.5, 0.5, 0.5139], ["N", 0.6667, 0.8333, 0.5139], ["N", 0.5, 0.0, 0.5139], ["N", 0.6667, 0.3333, 0.5139], ["N", 0.8333, 0.6667, 0.5139], ["N", 0.8333, 0.1667, 0.5139], ["Ga", 0.0, 0.5, 0.4733], ["Ga", 0.1667, 0.8333, 0.4733], ["Ga", 0.0, 0.0, 0.4733], ["Ga", 0.1667, 0.3333, 0.4733], ["Ga", 0.3333, 0.6667, 0.4733], ["Ga", 0.3333, 0.1667, 0.4733], ["Ga", 0.5, 0.5, 0.4733], ["Ga", 0.6667, 0.8333, 0.4733], ["Ga", 0.5, 0.0, 0.4733], ["Ga", 0.6667, 0.3333, 0.4733], ["Ga", 0.8333, 0.6667, 0.4733], ["Ga", 0.8333, 0.1667, 0.4733], ["N", 0.1667, 0.6667, 0.4601], ["N", 0.3333, 1.0, 0.4601], ["N", 0.1667, 0.1667, 0.4601], ["N", 0.3333, 0.5, 0.4601], ["N", 0.5, 0.8333, 0.4601], ["N", 0.5, 0.3333, 0.4601], ["N", 0.6667, 0.6667, 0.4601], ["N", 0.8333, 1.0, 0.4601], ["N", 0.6667, 0.1667, 0.4601], ["N", 0.8333, 0.5, 0.4601], ["N", 0.0, 0.8333, 0.4601], ["N", 1.0, 0.3333, 0.4601], ["Ga", 0.1667, 0.6667, 0.4196], ["Ga", 0.3333, 1.0, 0.4196], ["Ga", 0.1667, 0.1667, 0.4196], ["Ga", 0.3333, 0.5, 0.4196], ["Ga", 0.5, 0.8333, 0.4196], ["Ga", 0.5, 0.3333, 0.4196], ["Ga", 0.6667, 0.6667, 0.4196], ["Ga", 0.8333, 1.0, 0.4196], ["Ga", 0.6667, 0.1667, 0.4196], ["Ga", 0.8333, 0.5, 0.4196], ["Ga", 0.0, 0.8333, 0.4196], ["Ga", 1.0, 0.3333, 0.4196], ["N", 0.0, 0.5, 0.4063], ["N", 0.1667, 0.8333, 0.4063], ["N", 0.0, 0.0, 0.4063], ["N", 0.1667, 0.3333, 0.4063], ["N", 0.3333, 0.6667, 0.4063], ["N", 0.3333, 0.1667, 0.4063], ["N", 0.5, 0.5, 0.4063], ["N", 0.6667, 0.8333, 0.4063], ["N", 0.5, 0.0, 0.4063], ["N", 0.6667, 0.3333, 0.4063], ["N", 0.8333, 0.6667, 0.4063], ["N", 0.8333, 0.1667, 0.4063], ["Ga", 0.0, 0.5, 0.3658], ["Ga", 0.1667, 0.8333, 0.3658], ["Ga", 0.0, 0.0, 0.3658], ["Ga", 0.1667, 0.3333, 0.3658], ["Ga", 0.3333, 0.6667, 0.3658], ["Ga", 0.3333, 0.1667, 0.3658], ["Ga", 0.5, 0.5, 0.3658], ["Ga", 0.6667, 0.8333, 0.3658], ["Ga", 0.5, 0.0, 0.3658], ["Ga", 0.6667, 0.3333, 0.3658], ["Ga", 0.8333, 0.6667, 0.3658], ["Ga", 0.8333, 0.1667, 0.3658], ["N", 0.1667, 0.6667, 0.3526], ["N", 0.3333, 1.0, 0.3526], ["N", 0.1667, 0.1667, 0.3526], ["N", 0.3333, 0.5, 0.3526], ["N", 0.5, 0.8333, 0.3526], ["N", 0.5, 0.3333, 0.3526], ["N", 0.6667, 0.6667, 0.3526], ["N", 0.8333, 1.0, 0.3526], ["N", 0.6667, 0.1667, 0.3526], ["N", 0.8333, 0.5, 0.3526], ["N", 0.0, 0.8333, 0.3526], ["N", 1.0, 0.3333, 0.3526], ["H", 0.3333, 1.0, 0.3314], ["H", 0.1667, 0.1667, 0.3314], ["H", 0.3333, 0.5, 0.3314], ["H", 0.5, 0.8333, 0.3314], ["H", 0.6667, 0.6667, 0.3314], ["H", 0.6667, 0.1667, 0.3314], ["H", 0.8333, 0.5, 0.3314], ["H", 0.0, 0.8333, 0.3314], ["H", 1.0, 0.3333, 0.3314], ["Ga", 0.0015, 0.4938, 0.9988], ["Ga", 0.1644, 0.836, 0.9972], ["Ga", 0.0014, 0.9959, 0.0062], ["Ga", 0.1711, 0.3256, 0.9966], ["Ga", 0.3351, 0.661, 0.0008], ["Ga", 0.3369, 0.1625, 0.0025], ["Ga", 0.5009, 0.4965, 0.0001], ["Ga", 0.6804, 0.8357, 0.9952], ["Ga", 0.4966, 0.9872, 0.9989], ["Ga", 0.6694, 0.3293, 0.0008], ["Ga", 0.8279, 0.6569, 0.9965], ["Ga", 0.8426, 0.1694, 0.9987], ["N", 0.1661, 0.6667, 0.0113], ["N", 0.3346, 0.9931, 0.0131], ["N", 0.1697, 0.1611, 0.0142], ["N", 0.333, 0.4928, 0.0128], ["N", 0.5081, 0.8285, 0.0122], ["N", 0.5034, 0.3321, 0.0146], ["N", 0.6677, 0.6657, 0.0117], ["N", 0.837, 0.0023, 0.013], ["N", 0.6676, 0.1581, 0.0114], ["N", 0.8366, 0.496, 0.0127], ["N", 0.9947, 0.825, 0.0129], ["N", 0.0074, 0.3323, 0.0126], ["Ga", 0.166, 0.6667, 0.0527], ["Ga", 0.3334, 0.9982, 0.0536], ["Ga", 0.168, 0.168, 0.0545], ["Ga", 0.3331, 0.4984, 0.0532], ["Ga", 0.5021, 0.8328, 0.0528], ["Ga", 0.501, 0.3342, 0.0543], ["Ga", 0.6671, 0.6673, 0.0525], ["Ga", 0.8316, 0.0001, 0.0539], ["Ga", 0.6665, 0.1651, 0.0529], ["Ga", 0.8342, 0.5001, 0.0531], ["Ga", 0.9991, 0.8301, 0.0538], ["Ga", 0.0015, 0.3336, 0.053], ["N", 0.0, 0.5, 0.067], ["N", 0.1667, 0.8333, 0.067], ["N", 0.0, 0.0, 0.067], ["N", 0.1667, 0.3333, 0.067], ["N", 0.3333, 0.6667, 0.067], ["N", 0.3333, 0.1667, 0.067], ["N", 0.5, 0.5, 0.067], ["N", 0.6667, 0.8333, 0.067], ["N", 0.5, 0.0, 0.067], ["N", 0.6667, 0.3333, 0.067], ["N", 0.8333, 0.6667, 0.067], ["N", 0.8333, 0.1667, 0.067], ["Ga", 0.0, 0.5, 0.1075], ["Ga", 0.1667, 0.8333, 0.1075], ["Ga", 0.0, 0.0, 0.1075], ["Ga", 0.1667, 0.3333, 0.1075], ["Ga", 0.3333, 0.6667, 0.1075], ["Ga", 0.3333, 0.1667, 0.1075], ["Ga", 0.5, 0.5, 0.1075], ["Ga", 0.6667, 0.8333, 0.1075], ["Ga", 0.5, 0.0, 0.1075], ["Ga", 0.6667, 0.3333, 0.1075], ["Ga", 0.8333, 0.6667, 0.1075], ["Ga", 0.8333, 0.1667, 0.1075], ["N", 0.1667, 0.6667, 0.1208], ["N", 0.3333, 1.0, 0.1208], ["N", 0.1667, 0.1667, 0.1208], ["N", 0.3333, 0.5, 0.1208], ["N", 0.5, 0.8333, 0.1208], ["N", 0.5, 0.3333, 0.1208], ["N", 0.6667, 0.6667, 0.1208], ["N", 0.8333, 1.0, 0.1208], ["N", 0.6667, 0.1667, 0.1208], ["N", 0.8333, 0.5, 0.1208], ["N", 0.0, 0.8333, 0.1208], ["N", 1.0, 0.3333, 0.1208], ["Ga", 0.1667, 0.6667, 0.1613], ["Ga", 0.3333, 1.0, 0.1613], ["Ga", 0.1667, 0.1667, 0.1613], ["Ga", 0.3333, 0.5, 0.1613], ["Ga", 0.5, 0.8333, 0.1613], ["Ga", 0.5, 0.3333, 0.1613], ["Ga", 0.6667, 0.6667, 0.1613], ["Ga", 0.8333, 1.0, 0.1613], ["Ga", 0.6667, 0.1667, 0.1613], ["Ga", 0.8333, 0.5, 0.1613], ["Ga", 0.0, 0.8333, 0.1613], ["Ga", 1.0, 0.3333, 0.1613], ["N", 0.0, 0.5, 0.1746], ["N", 0.1667, 0.8333, 0.1746], ["N", 0.0, 0.0, 0.1746], ["N", 0.1667, 0.3333, 0.1746], ["N", 0.3333, 0.6667, 0.1746], ["N", 0.3333, 0.1667, 0.1746], ["N", 0.5, 0.5, 0.1746], ["N", 0.6667, 0.8333, 0.1746], ["N", 0.5, 0.0, 0.1746], ["N", 0.6667, 0.3333, 0.1746], ["N", 0.8333, 0.6667, 0.1746], ["N", 0.8333, 0.1667, 0.1746], ["Ga", 0.0, 0.5, 0.2151], ["Ga", 0.1667, 0.8333, 0.2151], ["Ga", 0.0, 0.0, 0.2151], ["Ga", 0.1667, 0.3333, 0.2151], ["Ga", 0.3333, 0.6667, 0.2151], ["Ga", 0.3333, 0.1667, 0.2151], ["Ga", 0.5, 0.5, 0.2151], ["Ga", 0.6667, 0.8333, 0.2151], ["Ga", 0.5, 0.0, 0.2151], ["Ga", 0.6667, 0.3333, 0.2151], ["Ga", 0.8333, 0.6667, 0.2151], ["Ga", 0.8333, 0.1667, 0.2151], ["N", 0.1667, 0.6667, 0.2283], ["N", 0.3333, 1.0, 0.2283], ["N", 0.1667, 0.1667, 0.2283], ["N", 0.3333, 0.5, 0.2283], ["N", 0.5, 0.8333, 0.2283], ["N", 0.5, 0.3333, 0.2283], ["N", 0.6667, 0.6667, 0.2283], ["N", 0.8333, 1.0, 0.2283], ["N", 0.6667, 0.1667, 0.2283], ["N", 0.8333, 0.5, 0.2283], ["N", 0.0, 0.8333, 0.2283], ["N", 1.0, 0.3333, 0.2283], ["H", 0.3333, 1.0, 0.2495], ["H", 0.1667, 0.1667, 0.2495], ["H", 0.3333, 0.5, 0.2495], ["H", 0.5, 0.8333, 0.2495], ["H", 0.6667, 0.6667, 0.2495], ["H", 0.6667, 0.1667, 0.2495], ["H", 0.8333, 0.5, 0.2495], ["H", 0.0, 0.8333, 0.2495], ["H", 1.0, 0.3333, 0.2495], ["O", 0.8154, 0.7045, 0.6203], ["O", 0.8158, 0.6372, 0.9594], ["Nd", 0.5216, 0.7302, 0.7918], ["Nd", 0.8488, 0.7089, 0.7797], ["Nd", 0.6838, 0.2351, 0.6459], ["O", 0.969, 0.8969, 0.8513], ["Nd", 0.3897, 0.2673, 0.703], ["O", 0.0628, 0.352, 0.9179], ["Nd", 0.4457, 0.024, 0.8071], ["Nd", 0.2087, 0.0726, 0.8537], ["Nd", 0.6329, 0.293, 0.8845], ["Nd", 0.9472, 0.6444, 0.6476], ["O", 0.6198, 0.9789, 0.8096], ["O", 0.6393, 0.6203, 0.7565], ["O", 0.5767, 0.2921, 0.7273], ["O", 0.358, 0.6237, 0.7544], ["O", 0.2693, 0.8716, 0.8461], ["Nd", 0.5157, 0.3909, 0.7717], ["O", 0.3975, 0.2298, 0.6554], ["O", 0.7465, 0.5558, 0.8181], ["O", 0.745, 0.8743, 0.9589], ["O", 0.2761, 0.7787, 0.9222], ["O", 0.4325, 0.4892, 0.6823], ["O", 0.0, 0.0745, 0.7517], ["Nd", 0.4282, 0.8516, 0.6501], ["O", 0.6039, 0.056, 0.6749], ["O", 0.1666, 0.8568, 0.6218], ["O", 0.6461, 0.3186, 0.963], ["O", 0.617, 0.8309, 0.6209], ["O", 0.7395, 0.8428, 0.6883], ["O", 0.478, 0.3007, 0.9205], ["O", 0.1747, 0.282, 0.9611], ["O", 0.1793, 0.087, 0.906], ["O", 0.2322, 0.1064, 0.8045], ["Nd", 0.8839, 0.6626, 0.8598], ["O", 0.0452, 0.6421, 0.8199], ["O", 0.094, 0.1407, 0.6915], ["Nd", 0.6804, 0.0408, 0.9276], ["O", 0.6207, 0.8974, 0.7481], ["O", 0.826, 0.4389, 0.6738], ["O", 0.5044, 0.4642, 0.9613], ["O", 0.8886, 0.7672, 0.9095], ["O", 0.8125, 0.2963, 0.9177], ["O", 0.8257, 0.1616, 0.6232], ["Nd", 0.1694, 0.2827, 0.807], ["O", 0.2447, 0.3597, 0.6193], ["Nd", 0.4194, 0.7431, 0.878], ["Nd", 0.2088, 0.0371, 0.758], ["O", 0.8171, 0.3599, 0.8544], ["O", 0.2992, 0.2803, 0.7467], ["Nd", 0.8245, 0.4062, 0.7228], ["O", 0.5179, 0.0566, 0.902], ["O", 0.2194, 0.2963, 0.8554], ["O", 0.0147, 0.0249, 0.6216], ["O", 0.4537, 0.2375, 0.8555], ["O", 0.2171, 0.6054, 0.8528], ["O", 0.9874, 0.4684, 0.9595], ["Nd", 0.9545, 0.9785, 0.9241], ["O", 0.0311, 0.8324, 0.6789], ["O", 0.0698, 0.3709, 0.7762], ["Nd", 0.1482, 0.596, 0.7687], ["O", 0.336, 0.6508, 0.9633], ["Nd", 0.1783, 0.03, 0.6519], ["Nd", 0.8063, 0.9514, 0.6456], ["O", 0.0787, 0.5253, 0.7228], ["Nd", 0.1504, 0.4806, 0.6458], ["Nd", 0.3266, 0.0205, 0.9272], ["Nd", 0.4706, 0.4417, 0.6393], ["Nd", 0.4759, 0.4687, 0.8514], ["Nd", 0.7958, 0.9519, 0.8417], ["O", 0.5195, 0.7913, 0.9235], ["O", 0.3109, 0.7426, 0.8054], ["Nd", 0.1809, 0.7714, 0.7068], ["O", 0.4134, 0.5405, 0.8955], ["O", 0.5643, 0.7318, 0.8474], ["Nd", 0.9423, 0.9264, 0.7117], ["O", 0.1791, 0.6805, 0.6643], ["O", 0.7768, 0.8566, 0.7971], ["Si", 0.3934, 0.7813, 0.9428], ["O", 0.4655, 0.937, 0.9601], ["O", 0.6329, 0.3799, 0.6174], ["O", 0.0024, 0.5914, 0.8894], ["O", 0.8706, 0.1899, 0.9598], ["Nd", 0.5386, 0.0344, 0.7232], ["O", 0.591, 0.2515, 0.793], ["O", 0.8064, 0.9988, 0.8962], ["Nd", 0.5235, 0.6997, 0.7192], ["Nd", 0.6506, 0.6432, 0.9235], ["Si", 0.2057, 0.7168, 0.8314], ["Nd", 0.0071, 0.6655, 0.9326], ["Nd", 0.0846, 0.2936, 0.7312], ["O", 0.0312, 0.817, 0.7436], ["Nd", 0.8075, 0.0643, 0.775], ["O", 0.4141, 0.4697, 0.8054], ["O", 0.8723, 0.5142, 0.766], ["O", 0.3743, 0.9728, 0.7626], ["Si", 0.9386, 0.3305, 0.9393], ["O", 0.6698, 0.5278, 0.8839], ["O", 0.8302, 0.2105, 0.7339], ["Nd", 0.0205, 0.4118, 0.8729], ["O", 0.992, 0.4937, 0.6192], ["O", 0.3018, 0.0253, 0.7076], ["O", 0.4093, 0.8137, 0.7008], ["O", 0.4945, 0.0335, 0.6199], ["Nd", 0.8082, 0.3905, 0.8073], ["O", 0.9323, 0.1619, 0.8197], ["O", 0.1463, 0.8696, 0.9605], ["Nd", 0.2652, 0.3332, 0.9175], ["O", 0.3724, 0.1774, 0.965], ["O", 0.3254, 0.6482, 0.6201], ["Si", 0.5086, 0.3209, 0.9531]]}, "definitions": "The barrier for holes is the channel's valence edge less the insulator's, and that for electrons is the insulator's conduction edge less the channel's. By our own rule, the glass's valence edge passes over one filled level for every 20 anions, which in oxides usually puts it 0.2 to 0.7 eV under the highest, and with nitrogen can put it further. Its conduction edge passes over up to as many empty levels that are spread over fewer than ten atoms.", "run_times": ["r²SCAN and HSE06 on the channel's crystal in our DFT code (4 atoms): 11 s on 16 vCPUs (Intel Xeon).", "melt, quench and vibrations of the glass with PET-MAD, 6 runs (97 atoms): 2,297 to 3,322 s each on 4 vCPUs (AMD EPYC).", "r²SCAN relaxation of the glass in our DFT code, 6 runs (97 atoms): 269 to 788 s each on 16 vCPUs (Intel Xeon).", "levels of the glass in our DFT code, once with HSE06 and twice with dielectric-dependent PBE0, 6 runs (97 atoms): 354 to 674 s each on 16 vCPUs (Intel Xeon).", "melt and quench of the insulator on the channel with PET-MAD, 10 runs (279 atoms): 1,305 to 2,362 s each on 16 vCPUs (AMD EPYC).", "r²SCAN relaxation of the stack in our DFT code, 10 runs (369 atoms): 672 to 2,217 s each on 16 vCPUs (Intel Xeon)."]}